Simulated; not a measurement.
{"formula": "Co7Ni2", "space_group": "P-31m", "property": "electric field gradients and quadrupole couplings", "method": {"name": "r²SCAN", "program": "our DFT code", "known_error": "In our tests on 74 crystals, none a known magnet or with a U, 83 quadrupole couplings lay typically 10% from the measured ones, but small ones can be far off, and in four salts with nearly degenerate d orbitals Fe's Mössbauer splittings were mostly 1.6 to 3 times too large."}, "notes": ["The gradients are for atoms at rest. Vzz is the tensor's principal value of largest size. A coupling is the size of eQVzz/h, for the isotope's tabulated quadrupole moment Q (Stone, IAEA, INDC(NDS)-0833, 2021). A site's number counts its element's sites in the structure's order.", "The gradient at Ni is less sure than the known error says. In our repeats of gradients over 0.3 × 10²¹ V/m² that passed our other checks, our DFT code's and VASP's sizes differed by over a quarter at 17 of 48 sites of Ni and 12 of 44 of Ir, against 4% of all others.", "The gradients are those of the magnetic state, whose order, uneven filling of the orbitals or slight distortion can give a site a gradient or an asymmetry that the structure's symmetry forbids. Where it makes a site's atoms differ, the largest is given. An NQR line leaves out the hyperfine field of that order, which would split it.", "The remaining notes are on the crystal's structure and ground state.", "r²SCAN puts the magnetic metals Cr, Fe and Co too low in energy beside many of their compounds, so one that has been made can seem unstable, most of all where that element is among its competing phases.", "r²SCAN can give a metal moments that are too large, or that the real one lacks, and can choose the wrong order."], "caution": "Some of these results are doubtful; see the notes after them.", "structure": {"cell": {"a": 4.281, "c": 6.063}, "sites": [["Co", "1a", 0, 0, 0], ["Co", "6k", 0.3342, 0, 0.3345], ["Ni", "2c", "1/3", "2/3", 0]], "relaxed_in": "r²SCAN", "starting_structure": "a calculated one from the Alexandria database"}, "values": {"sites": {"Co1": {"Vzz_1e21_V_per_m2": -2.68, "asymmetry": 0.0, "Vzz_axis": "along c", "isotope": "59Co", "quadrupole_coupling_size_MHz": 27.3, "highest_NQR_line_MHz": 5.84}, "Co2": {"Vzz_1e21_V_per_m2": 0.82, "asymmetry": 0.86, "Vzz_axis": "at 18° to its shortest bond (to Co)", "isotope": "59Co", "quadrupole_coupling_size_MHz": 8.31, "highest_NQR_line_MHz": 1.64}, "Ni": {"Vzz_1e21_V_per_m2": -0.27, "asymmetry": 0.0, "isotope": "61Ni", "quadrupole_coupling_size_MHz": 1.06, "highest_NQR_line_MHz": 0.531}}}, "ground_state": {"method": "r²SCAN", "program": "our DFT code", "energy_above_hull_meV_per_atom": 32, "magnetic_order": "ferromagnetic"}, "notes_on_the_results": {"notes": ["By Löwdin's projections, Co1's d orbitals hold 7.71 electrons, and dxy + dx²−y² − (dxz + dyz)/2 − dz² is −0.09, with z along the axis of Vzz; Co2's d orbitals hold 7.76 electrons, and dxy + dx²−y² − (dxz + dyz)/2 − dz² is +0.03, with z along the axis of Vzz. These counts move charge from anions to cations, so they compare only between sites with like neighbours, and to about 0.03 electron. A positive imbalance makes Vzz more positive, but uneven p orbitals, which aren't counted, often outweigh it.", "At Ni, a coarser mesh of k-points may change the gradient by up to a quarter, or by 0.04 × 10²¹ V/m² where it is small.", "Where the asymmetry is near 1, Vzz's sign and axis say little."]}, "run_times": {"this_property": ["Our DFT code, r²SCAN single point with electric field gradients, 2 runs (9 atoms, spin-polarised): 62 s (2,475 k-points) and 1.9 min (3,993 k-points) on 16 vCPUs (AMD EPYC).", "Our DFT code, r²SCAN single point (9 atoms, 1,152 k-points, spin-polarised): 39 s on 16 vCPUs (AMD EPYC).", "Together these used 57 vCPU-minutes."]}}